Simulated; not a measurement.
{"formula": "K2YPuO6", "space_group": "Fm-3m", "property": "orbital make-up of the electronic states", "method": {"name": "r²SCAN+U (U = 1 eV on Pu), with Löwdin's projections of the states", "program": "dft", "known_error": "We haven't tested it with a U on an f shell, and without a U another choice of orbitals often changes a share by 10 to 60% of itself, and typically moves a centre by 0.1 eV, or by 0.3 for an early metal's d and 0.7 for a metal's p."}, "notes": ["The DFT code projects the states on free atoms' orbitals, made orthogonal by Löwdin's method, and our own script averages over energy, so counts and shares are approximate.", "A shell's centre is the mean energy of the middle 80% of its filled states, over all its element's atoms, and its marks are the means around their 10% and 90% points. Its count includes its share of the bonds, so a formally empty shell has one too.", "What a shell has below the lowest energy that is counted, as in the 2s bands of N, O and F, is left out, so its count can be short.", "Energies are from the valence-band top, and states are counted down to −12 eV, or −17 for K 3p. A shell may have gaps between its marks, so its centre is a mean and needn't be a level. Weight in a distant band can pull a mark far out, and the centre too.", "The U lowers the filled states of the shell that it acts on and raises the empty ones, so these figures depend on its size.", "In reality the 5f states of Pu are much changed by spin–orbit coupling and by correlation, which are left out, so their figures are only a rough guide.", "The shares of the highest filled and the lowest empty state are means over any states that are degenerate with them. Those within 0.3 eV can differ, since a flatter band nearby can outweigh that state.", "The rest of the states lies in shells that aren't named, such as most elements' outer s, or in no orbital, as between the atoms. Most metals' empty p shells aren't projected on, so their neighbours' counts and shares take in part of that weight.", "The d shells of Y and Pu are wide enough to take in part of the neighbours' states, so their weight in the filled states can be too high.", "The remaining notes are on the crystal's structure and ground state.", "With spin–orbit coupling a gap in r²SCAN+U is usually too narrow, so it needn't be nearer the real one than the gap without.", "r²SCAN+U can choose the wrong magnetic order, or give one to a crystal that really has none."], "caution": "The crystal's structure or ground state is in some doubt; see the notes after the results.", "structure": {"cell": {"a": 8.486}, "sites": [["K", "8c", 0.25, 0.25, 0.25], ["Y", "4a", 0, 0, 0], ["Pu", "4b", 0.5, 0.5, 0.5], ["O", "24e", 0.2642, 0, 0]], "relaxed_in": "r²SCAN+U (U = 1 eV on Pu)", "starting_structure": "a calculated one from the Alexandria database"}, "values": {"filled_shells": {"K 3p": {"electrons_per_atom": 6.0, "centre_eV": -11.49, "lower_mark_eV": -11.6, "upper_mark_eV": -11.4}, "Y 4d": {"electrons_per_atom": 1.2, "centre_eV": -2.3, "lower_mark_eV": -3.7, "upper_mark_eV": -0.7}, "Pu 6d": {"electrons_per_atom": 1.7, "centre_eV": -2.88, "lower_mark_eV": -4.2, "upper_mark_eV": -2.3}, "Pu 5f": {"electrons_per_atom": 4.7, "centre_eV": -1.74, "lower_mark_eV": -2.7, "upper_mark_eV": -0.8}, "O 2p": {"electrons_per_atom": 4.7, "centre_eV": -1.69, "lower_mark_eV": -3.2, "upper_mark_eV": -0.2}}, "shares_within_0.3_eV_of_the_valence_band_top_percent": {"O 2p": 90, "Pu 5f": 4, "Y 4d": 1, "the rest": 5}, "shares_within_0.3_eV_of_the_conduction_band_bottom_percent": {"Pu 5f": 76, "O 2p": 18, "Y 4d": 3, "the rest": 3}, "shares_of_the_highest_filled_state_percent": {"O 2p": 99, "the rest": 1}, "shares_of_the_lowest_empty_state_percent": {"Pu 5f": 77, "O 2p": 15, "Y 4d": 5, "the rest": 3}}, "ground_state": {"method": "r²SCAN+U", "program": "dft", "energy_above_hull_meV_per_atom": 0, "magnetic_order": "antiferromagnetic"}, "notes_on_the_results": {"notes": ["The highest energy at which K 3p holds most of the states is −11.42 eV, and the next band begins 7.60 eV above that.", "The remaining notes are on the crystal's structure and ground state.", "The ground state's moments on plutonium are the spins alone, without the orbital moments that spin–orbit coupling brings. The real moments on plutonium, and their order, may be quite different, or they may vanish.", "The electrons with a U may settle in several states, and this is the lowest that a search found in this cell."]}, "run_times": {"this_property": ["r²SCAN+U single point with density of states (20 atoms, 5×5×5 k-mesh, 11×11×11 k-mesh for the density of states, spin-polarised): 1.8 min on 16 vCPUs (Intel Xeon)."]}}